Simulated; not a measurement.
{"material": "monolayer MoSSe (S side down) on NiTe₂", "family": "contacts to monolayer semiconductors", "design": {"channel": "S-down-MoSSe", "contact": "NiTe2", "face": null}, "system": "monolayer MoSSe (S side down) on NiTe₂", "channel": "MoSSe (S side down)", "contact": "NiTe₂", "contact_structure": "1T", "contact_face": "(0001)", "method": "One unstrained sheet on a slab of the contact, relaxed in r²SCAN+rVV10 by our DFT code, with 0.1 eV of Gaussian smearing, from a structure that the learned potential PET-MAD had chosen and relaxed. The free sheet's HSE06 band edges, with spin–orbit shifts from r²SCAN in VASP, are placed by the electrostatic potential at the sheet's innermost atoms. The values are the cells' weighted mean.", "check_against_measurements": {"summary": "Against published spectra of 18 monolayers on clean conductors (such as those of Bruix et al.), hole barriers were 0.20 eV off (root mean square, and 0.64 at worst), and the change from one channel to another 0.13 eV off, while three monolayer transistors' electron barriers (Xing et al. and Liu et al.) were 0.16 to 0.63 eV under the calculated ones. The change from one contact to another is much less sure: in those spectra it was 0.23 eV off, no better than predicting no change (0.20), and in devices, mostly of thicker flakes that were calculated as one sheet, it was 0.34 eV off against 0.42, a gain that rests on one laboratory's series, with only 5 of 14 large calculated changes measured at half their size or more. One more measured contact gave no result, as its relaxation didn't settle. A later comparison, with one spectrum each of MoSSe, WSSe, PtTe₂, phosphorene, arsenene and PbI₂ (such as that of Sakano et al.), was worse: their hole barriers were 0.38 eV off (0.73 for phosphorene), and a change of channel 0.41 eV, against 0.73 for predicting none. Beyond those, only the dichalcogenides of Mo and W, PtSe₂, InSe and GaSe were compared. The other properties, the metallic compounds and most of the other contacts weren't.", "properties": {"electron barrier": {"bar": "missed, with an error of 0.23 eV in a change of contact in spectra, against 0.20 for predicting no change, though it met the bar in devices and, over all the spectra, for a change of channel", "least_change_taken_as_resolved": "0.45 eV"}, "hole barrier": {"bar": "missed, with an error of 0.23 eV in a change of contact in spectra, against 0.20 for predicting no change, though it met the bar in devices and, over all the spectra, for a change of channel", "least_change_taken_as_resolved": "0.45 eV"}}, "failed": {"a barrier's change between two contacts, against spectra": "an error in a change of 0.23 eV, against a bar of 0.40 and 0.20 for predicting no change, though it beat that against devices"}}, "limits": "This is an ideal, clean and static contact to an undoped sheet, unlike a metal that is evaporated straight onto one. The free sheet's edges are moved rigidly, which leaves out the contact's screening of the gap and the mixing of their states. Barriers read from transistors can be far lower. Only pure Fe, Co and Ni have spin, and no charge density wave is looked for, though a contact's free top layer can relax into one. The sheet can shift one thin slab's work function by up to about 0.3 eV.", "notes": ["its edges are moved with the potential at its middle, so once carriers enter a band that lies on one side, the barriers can be off by about 0.3 eV"], "definitions": "The electron barrier is the sheet's conduction edge less the Fermi level, and the hole barrier the Fermi level less its valence edge. The spacing is between the two facing planes of atoms. The work of separation parts the two without letting either relax.", "free_sheet": {"structure": "Janus 2H", "lattice_A": [3.237, 3.237], "ionisation_energy_eV": 6.376, "electron_affinity_eV": 4.429}, "values": {"electron_barrier_eV": 0.396, "hole_barrier_eV": 1.551, "work_function_of_slab_underside_eV": 4.656, "vacuum_level_change_on_adding_sheet_eV": -0.559, "rigid_work_of_separation_J_per_m2": 0.305, "spacing_between_outer_planes_A": 3.409}, "cells": [{"contact_thickness": "2 layers", "contact_strains": [0.0102, 0.0102], "area_A2": 117.94, "weight": 0.742, "values": {"electron_barrier_eV": 0.394, "hole_barrier_eV": 1.553, "work_function_of_slab_underside_eV": 4.66, "vacuum_level_change_on_adding_sheet_eV": -0.565, "rigid_work_of_separation_J_per_m2": 0.306, "spacing_between_outer_planes_A": 3.386}, "largest_force_eV_per_A": 0.016, "structure_from_learned_potential": {"cell_A": [[-3.237, 11.212, 0.0], [-8.092, -8.409, 0.0], [0.0, 0.0, 28.498]], "symbols": ["Mo", "S", "Se", "Mo", "S", "Se", "Mo", "S", "Se", "Mo", "S", "Se", "Mo", "S", "Se", "Mo", "S", "Se", "Mo", "S", "Se", "Mo", "S", "Se", "Mo", "S", "Se", "Mo", "S", "Se", "Mo", "S", "Se", "Mo", "S", "Se", "Mo", "S", "Se", "Te", "Te", "Te", "Te", "Te", "Te", "Te", "Te", "Te", "Ni", "Ni", "Ni", "Ni", "Ni", "Ni", "Ni", "Ni", "Ni", "Te", "Te", "Te", "Te", "Te", "Te", "Te", "Te", "Te", "Te", "Te", "Te", "Te", "Te", "Te", "Te", "Te", "Te", "Ni", "Ni", "Ni", "Ni", "Ni", "Ni", "Ni", "Ni", "Ni", "Te", "Te", "Te", "Te", "Te", "Te", "Te", "Te", "Te"], "positions_A": [[-9.538, 3.737, 19.813], [-9.554, 5.595, 18.274], [-9.539, 5.613, 21.481], [-11.164, 6.535, 19.792], [-11.161, 8.399, 18.249], [-11.154, 8.41, 21.462], [-12.772, 9.34, 19.779], [-12.765, 11.224, 18.267], [-12.761, 11.203, 21.475], [-7.923, 6.535, 19.782], [-7.916, 8.4, 18.245], [-7.924, 8.403, 21.46], [-9.538, 9.338, 19.772], [-9.534, 11.214, 18.245], [-9.531, 11.203, 21.46], [-11.148, 12.148, 19.788], [-11.165, 14.028, 18.274], [-11.144, 14.012, 21.48], [-6.296, 9.329, 19.784], [-6.284, 11.194, 18.265], [-6.308, 11.196, 21.475], [-7.915, 12.137, 19.779], [-7.92, 14.008, 18.252], [-7.918, 14.007, 21.463], [-9.535, 14.949, 19.785], [-9.54, 16.819, 18.252], [-9.536, 16.816, 21.464], [-3.056, 9.336, 19.806], [-3.058, 11.208, 18.301], [-3.063, 11.204, 21.498], [-4.684, 12.134, 19.808], [-4.685, 13.99, 18.273], [-4.689, 14.013, 21.479], [-6.302, 14.941, 19.783], [-6.295, 16.81, 18.249], [-6.298, 16.812, 21.462], [-7.915, 17.745, 19.781], [-7.897, 19.619, 18.266], [-7.919, 19.606, 21.474], [-2.172, 7.454, 14.968], [-4.84, 4.675, 14.957], [-1.06, 3.761, 14.965], [-7.537, 1.85, 14.97], [-3.78, 0.971, 14.973], [-0.0, 0.006, 14.944], [-6.457, -1.868, 14.989], [-5.933, 8.414, 14.972], [-8.579, 5.603, 14.968], [-2.687, 5.29, 13.651], [-5.394, 2.498, 13.66], [-1.614, 1.575, 13.672], [-8.087, -0.328, 13.688], [-4.308, -1.23, 13.693], [-3.773, 9.029, 13.671], [-6.983, -4.049, 13.689], [-6.449, 6.236, 13.658], [-9.153, 3.422, 13.68], [-8.609, -2.504, 12.405], [-3.236, 3.115, 12.385], [-7.534, -6.226, 12.408], [-5.937, 0.312, 12.409], [-2.151, -0.61, 12.408], [-9.698, 1.24, 12.407], [-4.833, -3.41, 12.409], [-4.296, 6.856, 12.382], [-7.01, 4.058, 12.39], [-2.158, 7.475, 9.577], [-4.855, 4.672, 9.577], [-1.079, 3.737, 9.577], [-7.552, 1.869, 9.577], [-3.776, 0.934, 9.577], [0.0, 0.0, 9.577], [-6.473, -1.869, 9.577], [-5.934, 8.409, 9.577], [-8.631, 5.606, 9.577], [-2.697, 5.295, 8.311], [-5.394, 2.492, 8.311], [-1.618, 1.557, 8.311], [-8.092, -0.311, 8.311], [-4.316, -1.246, 8.311], [-3.776, 9.032, 8.311], [-7.013, -4.049, 8.311], [-6.473, 6.229, 8.311], [-9.17, 3.426, 8.311], [-8.631, -2.492, 7.0], [-3.237, 3.114, 7.0], [-7.552, -6.229, 7.0], [-5.934, 0.311, 7.0], [-2.158, -0.623, 7.0], [-9.71, 1.246, 7.0], [-4.855, -3.426, 7.0], [-4.316, 6.852, 7.0], [-7.013, 4.049, 7.0]]}, "structure_after_dft": {"cell_A": [[-3.237, 11.212, 0.0], [-8.092, -8.409, 0.0], [0.0, 0.0, 28.498]], "symbols": ["Mo", "S", "Se", "Mo", "S", "Se", "Mo", "S", "Se", "Mo", "S", "Se", "Mo", "S", "Se", "Mo", "S", "Se", "Mo", "S", "Se", "Mo", "S", "Se", "Mo", "S", "Se", "Mo", "S", "Se", "Mo", "S", "Se", "Mo", "S", "Se", "Mo", "S", "Se", "Te", "Te", "Te", "Te", "Te", "Te", "Te", "Te", "Te", "Ni", "Ni", "Ni", "Ni", "Ni", "Ni", "Ni", "Ni", "Ni", "Te", "Te", "Te", "Te", "Te", "Te", "Te", "Te", "Te", "Te", "Te", "Te", "Te", "Te", "Te", "Te", "Te", "Te", "Ni", "Ni", "Ni", "Ni", "Ni", "Ni", "Ni", "Ni", "Ni", "Te", "Te", "Te", "Te", "Te", "Te", "Te", "Te", "Te"], "positions_A": [[-9.532, 3.737, 19.837], [-9.548, 5.596, 18.304], [-9.534, 5.614, 21.513], [-11.159, 6.536, 19.817], [-11.155, 8.399, 18.276], [-11.152, 8.412, 21.495], [-12.767, 9.342, 19.8], [-12.762, 11.224, 18.292], [-12.758, 11.203, 21.505], [-7.918, 6.537, 19.806], [-7.913, 8.402, 18.274], [-7.918, 8.405, 21.494], [-9.533, 9.34, 19.798], [-9.533, 11.213, 18.273], [-9.526, 11.205, 21.493], [-11.144, 12.15, 19.812], [-11.162, 14.026, 18.298], [-11.138, 14.014, 21.511], [-6.292, 9.332, 19.809], [-6.281, 11.198, 18.292], [-6.304, 11.198, 21.506], [-7.911, 12.138, 19.802], [-7.916, 14.007, 18.272], [-7.913, 14.01, 21.49], [-9.532, 14.949, 19.803], [-9.539, 16.819, 18.273], [-9.53, 16.817, 21.491], [-3.052, 9.338, 19.828], [-3.053, 11.209, 18.326], [-3.058, 11.204, 21.528], [-4.678, 12.136, 19.832], [-4.678, 13.991, 18.297], [-4.687, 14.015, 21.51], [-6.296, 14.942, 19.8], [-6.291, 16.812, 18.268], [-6.295, 16.813, 21.488], [-7.911, 17.747, 19.797], [-7.896, 19.622, 18.288], [-7.915, 19.606, 21.503], [-2.174, 7.462, 14.902], [-4.844, 4.681, 14.907], [-1.069, 3.768, 14.898], [-7.544, 1.856, 14.901], [-3.785, 0.969, 14.906], [-0.008, 0.011, 14.876], [-6.465, -1.863, 14.92], [-5.94, 8.418, 14.905], [-8.593, 5.612, 14.897], [-2.694, 5.3, 13.59], [-5.398, 2.504, 13.598], [-1.62, 1.579, 13.604], [-8.092, -0.317, 13.616], [-4.316, -1.227, 13.616], [-3.78, 9.038, 13.602], [-6.994, -4.039, 13.612], [-6.458, 6.241, 13.594], [-9.161, 3.43, 13.61], [-8.62, -2.493, 12.338], [-3.243, 3.124, 12.326], [-7.543, -6.217, 12.344], [-5.939, 0.318, 12.345], [-2.161, -0.607, 12.342], [-9.705, 1.244, 12.344], [-4.841, -3.406, 12.341], [-4.306, 6.861, 12.322], [-7.009, 4.063, 12.331], [-2.158, 7.475, 9.605], [-4.855, 4.672, 9.605], [-1.079, 3.737, 9.605], [-7.552, 1.869, 9.605], [-3.776, 0.934, 9.605], [0.0, 0.0, 9.605], [-6.473, -1.869, 9.605], [-5.934, 8.409, 9.605], [-8.631, 5.606, 9.605], [-2.697, 5.295, 8.335], [-5.394, 2.492, 8.335], [-1.618, 1.557, 8.335], [-8.092, -0.311, 8.335], [-4.316, -1.246, 8.335], [-3.776, 9.032, 8.335], [-7.013, -4.049, 8.335], [-6.473, 6.229, 8.335], [-9.17, 3.426, 8.335], [-8.631, -2.492, 7.029], [-3.237, 3.114, 7.029], [-7.552, -6.229, 7.029], [-5.934, 0.311, 7.029], [-2.158, -0.623, 7.029], [-9.71, 1.246, 7.029], [-4.855, -3.426, 7.029], [-4.316, 6.852, 7.029], [-7.013, 4.049, 7.029]]}}, {"contact_thickness": "2 layers", "contact_strains": [-0.0294, -0.0294], "area_A2": 36.29, "weight": 0.258, "values": {"electron_barrier_eV": 0.404, "hole_barrier_eV": 1.543, "work_function_of_slab_underside_eV": 4.646, "vacuum_level_change_on_adding_sheet_eV": -0.541, "rigid_work_of_separation_J_per_m2": 0.301, "spacing_between_outer_planes_A": 3.474}, "largest_force_eV_per_A": 0.016, "structure_from_learned_potential": {"cell_A": [[6.473, 0.0, 0.0], [-3.237, 5.606, 0.0], [0.0, 0.0, 29.066]], "symbols": ["Mo", "S", "Se", "Mo", "S", "Se", "Mo", "S", "Se", "Mo", "S", "Se", "Te", "Te", "Te", "Ni", "Ni", "Ni", "Te", "Te", "Te", "Te", "Te", "Te", "Ni", "Ni", "Ni", "Te", "Te", "Te"], "positions_A": [[3.279, 5.505, 20.379], [3.281, 7.374, 18.85], [3.28, 7.372, 22.066], [1.665, 8.31, 20.384], [1.66, 10.177, 18.85], [1.66, 10.177, 22.066], [6.516, 5.498, 20.384], [6.518, 7.372, 18.874], [6.516, 7.372, 22.064], [4.894, 8.309, 20.384], [4.9, 10.177, 18.85], [4.899, 10.176, 22.066], [0.009, -0.003, 15.465], [3.242, 1.872, 15.429], [0.005, 3.735, 15.462], [1.078, 1.866, 14.062], [-2.149, 3.741, 14.06], [4.325, -0.007, 14.065], [-1.076, 1.867, 12.699], [2.164, 3.735, 12.7], [2.166, 0.002, 12.699], [0.0, 0.0, 9.763], [3.237, 1.869, 9.763], [0.0, 3.737, 9.763], [1.079, 1.869, 8.403], [-2.158, 3.737, 8.403], [4.316, 0.0, 8.403], [-1.079, 1.869, 7.0], [2.158, 3.737, 7.0], [2.158, 0.0, 7.0]]}, "structure_after_dft": {"cell_A": [[6.473, 0.0, 0.0], [-3.237, 5.606, 0.0], [0.0, 0.0, 29.066]], "symbols": ["Mo", "S", "Se", "Mo", "S", "Se", "Mo", "S", "Se", "Mo", "S", "Se", "Te", "Te", "Te", "Ni", "Ni", "Ni", "Te", "Te", "Te", "Te", "Te", "Te", "Ni", "Ni", "Ni", "Te", "Te", "Te"], "positions_A": [[3.282, 5.505, 20.349], [3.284, 7.374, 18.822], [3.283, 7.373, 22.041], [1.666, 8.308, 20.351], [1.662, 10.176, 18.822], [1.663, 10.176, 22.041], [6.518, 5.502, 20.351], [6.52, 7.372, 18.841], [6.519, 7.373, 22.044], [4.901, 8.309, 20.351], [4.901, 10.177, 18.822], [4.901, 10.177, 22.041], [0.0, -0.005, 15.364], [3.233, 1.868, 15.329], [-0.004, 3.73, 15.365], [1.072, 1.864, 13.978], [-2.158, 3.737, 13.977], [4.316, -0.008, 13.982], [-1.082, 1.863, 12.655], [2.155, 3.733, 12.656], [2.157, -0.004, 12.655], [0.0, 0.0, 9.842], [3.237, 1.869, 9.842], [0.0, 3.737, 9.842], [1.079, 1.869, 8.516], [-2.158, 3.737, 8.516], [4.316, 0.0, 8.516], [-1.079, 1.869, 7.139], [2.158, 3.737, 7.139], [2.158, 0.0, 7.139]]}}], "notes_on_the_results": {"notes": ["the sheet is polar, so its ionisation energy and affinity are those of the side that faces the contact; on the free sheet's far side the vacuum level differs from that side's by −0.74 eV, in r²SCAN"]}, "run_times": ["starting structure from the learned potential PET-MAD, 2 runs (30 to 93 atoms): 21 to 66 s each on 16 vCPUs (AMD EPYC).", "r²SCAN+rVV10 relaxation in our DFT code, 2 runs (30 to 93 atoms): 258 to 1,783 s each on 16 vCPUs (Intel Xeon).", "r²SCAN+rVV10 single point in our DFT code (93 atoms): 211 s on 60 vCPUs (Intel Xeon).", "r²SCAN+rVV10 single points on the whole and its two parts in our DFT code, 2 runs (30 to 93 atoms): 88 to 285 s each on 16 vCPUs (AMD EPYC, Intel Xeon).", "r²SCAN+rVV10 single point in our DFT code (30 atoms): 103 s on 16 vCPUs (Intel Xeon)."]}